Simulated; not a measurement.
{"formula": "CdSiP2", "space_group": "I-42d", "property": "point defect", "of": {"defect": "interstitial P"}, "method": {"name": "r²SCAN supercell at one k-point, searched from several starting structures in PBEsol, corrected for its size, and set against HSE06's band edges, with the energies of the states that are stable or nearly so from a larger supercell of 96 atoms", "program": "VASP 6.6.1, with our DFT code for the band edges and the permittivity, and pydefect 0.10.1 for the correction", "known_error": "This sort of defect wasn't checked systematically, but donors' levels deeper than 0.1 eV were 0.4 eV from measured ones on average, and anion vacancies' 0.6 eV; formation energies were 0.5 eV off for Schottky and Frenkel pairs, nearly all in halides, and a like calculation of neutral oxygen vacancies was 0.8 eV off; those tests had no larger supercell."}, "notes": ["Charges from +5 to −3 were calculated, in a supercell of 48 atoms whose images lie 10.4 Å apart. There, at one mean-value k-point, away from Γ, VASP relaxed 39 defect structures with PBEsol, and then, with r²SCAN, the best at each charge that the defect held. A relaxation stops, often at its first step in the second functional, once it is predicted to gain under 4 meV more in the first or 8 meV in the second, and that gain is counted. One that runs out of steps may have up to 50 meV left. The size correction (after Kumagai and Oba) uses a static permittivity of 11.8 to 12.3 by axis.", "The remaining notes are on the crystal's structure and ground state.", "The gap in r²SCAN is typically 20 to 30% too narrow, by our tests."], "caution": "Some of these results are doubtful; see the notes after them.", "structure": {"cell": {"a": 5.694, "c": 10.482}, "sites": [["Cd", "4a", 0, 0, 0], ["Si", "4b", 0, 0, 0.5], ["P", "8d", 0.2962, 0.25, 0.125]], "relaxed_in": "r²SCAN", "starting_structure": "a calculated one from the Open Quantum Materials Database"}, "values": {"host_band_gap_eV": 2.01, "stable_charges": [2, 1, 0, -1], "transition_levels": [{"charges": "+2/+1", "above_valence_band_eV": 0.28, "below_conduction_band_eV": 1.74}, {"charges": "+1/0", "above_valence_band_eV": 0.84, "below_conduction_band_eV": 1.17}, {"charges": "0/-1", "above_valence_band_eV": 1.44, "below_conduction_band_eV": 0.57}], "formation_energy_with_fermi_level_at_valence_band_top_eV": {"+3": 2.04, "+2": 1.77, "+1": 2.04, "0": 2.89, "-1": 4.33}, "formation_energy_with_fermi_level_in_mid_gap_eV": 2.89, "growth_for_these_energies": {"favours_the_defect": "most", "chemical_potentials_from_elements_at_0_K_eV": {"P": 0.0}, "in_equilibrium_with": ["elemental P"]}, "opposite_growth": {"chemical_potentials_from_elements_at_0_K_eV": {"P": -0.58}, "in_equilibrium_with": ["elemental Cd", "elemental Si"], "adds_to_formation_energy_eV": 0.58}, "unpaired_electrons": {"+2": 1, "+1": 0, "0": 1, "-1": 0}, "capture_of_a_carrier": {"charge_before": 1, "captures": "electron", "zero_phonon_line_eV": 1.17, "relaxation_energy_eV": 1.15, "mean_phonon_energy_meV": null, "huang_rhys_factor": null, "classical_barrier_to_nonradiative_capture_eV": null, "emission_peak_if_radiative_eV": null, "emission_width_at_300_K_eV": null}}, "ground_state": {"method": "r²SCAN", "program": "our DFT code", "energy_above_hull_meV_per_atom": 0, "magnetic_order": "none"}, "notes_on_the_results": {"notes": ["Aligned by the mean electrostatic potential, HSE06's valence-band top lies 0.30 eV below r²SCAN's, and its conduction-band bottom 0.10 eV above r²SCAN's, whose gap is 1.61 eV with the supercell's settings. Unless it is said below, a deep level stays put while those edges move, so its depth changes by that edge's shift.", "With r²SCAN, VASP also relaxed the states that are stable or nearly so in a larger supercell, of 96 atoms whose images lie 13.2 Å apart, and corrected them likewise. That changed their energies by −0.02 eV at +3, +0.02 eV at +2, +0.09 eV at +1, +0.11 eV at 0, +0.11 eV at 0 with the hole trapped and +0.19 eV at −1. The results include those changes, while the structures, the relaxation that follows a capture and any other state's energy are the first cell's. Counting from the valence-band top, the first cell alone gave (+2/+1) at 0.21 eV; (+1/0) at 0.82 eV; (0/−1) at 1.36 eV. A still larger cell might move the formation energy by up to as much again, either way.", "At a charge of −1, it has 1 P at 2.11 Å and 1 Si at 2.13 Å, and one P atom has moved 0.8 Å away from it. At a charge of 0, with one unpaired electron and 46% of the atoms' spin on one P, it has 1 P at 2.09 Å and 1 Si at 2.17 Å, and one P atom has moved 0.8 Å away from it. At a charge of +1, it has 2 P at 2.19 to 2.24 Å and 2 Cd at 2.52 to 2.57 Å, and one Cd atom has moved 1.0 Å away from it. At a charge of +2, with one unpaired electron and 49% of the atoms' spin on two P, it has 2 P at 2.17 to 2.22 Å and 2 Cd at 2.55 to 2.64 Å, and one Cd atom has moved 1.0 Å away from it.", "At a charge of +3 it or the atoms near it can rearrange, but the best such structure that was found misses being stable by 0.28 eV where it comes nearest: it has 4 P at 2.22 to 2.53 Å.", "At a charge of +1 the defect can capture an electron from the conduction-band bottom, which frees 1.17 eV. The atoms then rearrange, by 23.6 amu^½ Å in mass-weighted distance, and give 1.15 eV to phonons, so the emission peaks at 0.02 eV. Of that relaxation, 0.03 eV is the correction for the cell's size, mostly for the ions' polarisation beyond it. The motion and its forces are only those within the cell. An atom moves by 1.5 Å or more, so that distance is too long if a like site lies nearer. By the forces that set off that motion, the phonons' mean energy is 11 meV, and so the Huang–Rhys factor is 100. That makes the band 0.27 eV wide at half its height in the cold, and 0.58 eV at 300 K. The two states' parabolas cross 0.00 eV up, which is the classical barrier to capture without light. Any error in HSE06's gap passes into these energies. One pair of parabolas doesn't describe so long a move, so the phonons' energy, the Huang–Rhys factor and the barrier can't be trusted. By these energies so much of what the capture frees goes to phonons that it would hardly give light, so its peak and width are only for information. In our tests in GaN, this method's emission peaks were 0.15 to 0.9 eV too low.", "That near the valence-band top, and at so high a charge, (+2/+1) may not lie in the gap at all, given the error of the correction for the cell's size.", "With the Fermi level at the valence-band top, the formation energy is 3.96 eV at a charge of +5, 2.90 eV at +4 and 10.00 eV at −3. By these runs those charges are never stable, and in a larger cell the defect may not keep them.", "The size correction reaches 1.8 eV in the first supercell, so the energy at a charge of +3 is less sure. The level (+2/+1) lies inside r²SCAN's own valence band, and would leave the gap if it moved with that edge to HSE06's. Each charge's spin was chosen in PBEsol, at a k-point that splits degenerate levels, so a higher one may be the true one. Only its likeliest places were calculated, so a lower one may have been missed. Only the nearest neighbours are listed, so longer bonds may be left out."]}, "run_times": {"this_property": ["Our DFT code, r²SCAN single point (8 atoms, 75 k-points): 7 s on 4 vCPUs (AMD EPYC).", "Our DFT code, HSE06 single point with band energies (8 atoms, 75 k-points, bands at 3 k-points): 36 s on 16 vCPUs (AMD EPYC).", "Our DFT code, r²SCAN single point with band energies (8 atoms, 5×5×5 k-mesh, bands at 4 k-points): 8 s on 4 vCPUs (AMD EPYC).", "Our DFT code, r²SCAN DFPT Γ-point phonons, permittivity and Born charges with their ground state (8 atoms, 5×5×5 k-mesh, further k-points of its own for the field's response): 20 s on 16 vCPUs (AMD EPYC).", "pydefect, finite-size charge corrections, 55 runs: 2 to 3 s each on 4 vCPUs, summing to 2.0 min.", "Its runs, timed or not, include those on the perfect crystal, and any on an element, but not those behind its hull of competing phases."]}}